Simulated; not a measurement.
{"material": "amorphous Hf₄₃Al₃₅Si₂₂ oxide", "family": "amorphous high-κ oxides", "design": {"base": "Hf", "second": "Si", "second_percent": 22, "third": "Al", "third_percent": 35, "fourth": null, "fourth_percent": 0, "nitrogen": 0}, "nominal_atomic_percent": {"Al": 12.39, "Hf": 15.22, "O": 64.6, "Si": 7.79}, "method": "One cell of this glass, which learned potentials quenched from the melt and DFT then relaxed. One cell's values scatter about the glass's. Springs kept the hot anions from pairing. So fast a quench leaves more disorder than a real glass has, and the composition may really crystallise or unmix. VASP then calculated the cells in r²SCAN+rVV10 at one k-point, without spin. A cell counts as relaxed if no force is over 0.15 eV/Å. A learned potential proposes how the ions follow a strain or a field, and directions in which it slides are pinned. That can leave one cell's modulus a fifth too high. The moduli are Voigt's averages, an upper bound. Neighbours are counted within 1.32 times the cation's usual distance to its three nearest anions, and their means are over the cations. The mean bond length averages each kind of bond's median. The formation energy is from the elements' crystals and molecules, whose runs had their own cutoff and k-meshes, with no correction. The electrons' responses are plain r²SCAN's. The spectrum is of independent electrons on a finer mesh, with the empty bands raised by HSE06's shift. Tauc's line is fitted where α is 30,000 to 200,000 per cm, and no gap is given where it ends well below the cells' lowest transitions. The index is at 633 nm, from ε∞ in a finite field, with that spectrum's dispersion.", "check_against_measurements": {"summary": "Against measurements on dense films and bulk glasses of oxides and oxynitrides, this method's mean error, and its root-mean-square error in a change, were: density 1% low and 5% (45 cases); Young's modulus 18% low and 21% (29 cases); index 1% high and 3% (34 cases); dielectric constant κ 3% low and 37% (76 cases); Tauc gap 13% low and 23% (31 cases, and 1 with no value). Over amorphous materials of all sorts, they were 1% high and 2% for 50 bond lengths, and 1% high and 13% for 53 coordination numbers. No formation energy or thermal conductivity was compared.", "properties": {"density": {"bar": "met", "least_change_taken_as_resolved": "12%"}, "Young's modulus": {"bar": "missed, with an error in a change of 21% (23% among films), against a bar of 11% and 64% for predicting no change", "least_change_taken_as_resolved": "26%"}, "refractive index": {"bar": "missed, with an error in a change of 4.1% among films, against a bar of 3.5% and 19% for predicting no change", "least_change_taken_as_resolved": "7%"}, "dielectric constant κ": {"bar": "missed, with an error in a change of 37% (45% among films), against a bar of 15% and 90% for predicting no change", "least_change_taken_as_resolved": "57%"}, "Tauc gap": {"bar": "missed, with an error in a change of 23%, against a bar of 9% and 39% for predicting no change", "least_change_taken_as_resolved": "26%"}, "mean bond length": {"bar": "missed, with an error in a change of 2.7% among films, against a bar of 2% and 22% for predicting no change", "least_change_taken_as_resolved": "4%"}, "mean coordination number": {"bar": "missed, with an error in a change of 13% (15% among films), against a bar of 10% and 69% for predicting no change", "least_change_taken_as_resolved": "17%"}}}, "atoms_in_the_cell": {"Al": 12, "Hf": 15, "O": 62, "Si": 7}, "density_g_per_cm3": 6.237, "youngs_modulus_gpa": 149.891, "mean_coordination": 5.382, "mean_bond_length_angstrom": 1.96, "formation_energy_ev_per_atom": -3.381, "bulk_modulus_gpa": 127.269, "shear_modulus_gpa": 57.487, "failures": [], "structure_from_the_learned_potential": {"cubic_cell_side_angstrom": 10.411, "positions_angstrom": {"Al": [[1.922, 8.855, 5.419], [4.914, 0.78, 9.442], [0.137, 3.661, 6.098], [5.42, 9.085, 1.592], [2.972, 3.263, 3.895], [4.605, 8.235, 4.392], [4.798, 6.679, 7.733], [1.761, 8.935, 1.83], [3.618, 0.593, 3.007], [1.689, 1.736, 1.009], [9.612, 0.692, 0.052], [3.765, 8.422, 9.609]], "Hf": [[0.312, 6.427, 7.249], [8.829, 3.518, 0.52], [6.552, 6.164, 10.337], [8.545, 5.032, 3.485], [9.896, 0.559, 5.425], [0.837, 6.177, 0.622], [1.878, 0.965, 7.961], [5.738, 3.157, 1.782], [7.67, 4.732, 7.579], [3.618, 3.714, 9.578], [3.869, 6.134, 1.586], [7.104, 2.444, 5.316], [5.275, 9.924, 6.715], [5.325, 5.274, 4.568], [7.782, 7.992, 5.364]], "O": [[7.62, 4.925, 1.597], [6.382, 6.125, 8.25], [3.856, 5.099, 7.908], [9.667, 4.601, 7.388], [5.079, 4.703, 0.552], [8.022, 1.07, 3.975], [1.505, 4.801, 6.722], [6.451, 4.411, 6.002], [0.192, 1.344, 3.748], [2.48, 1.988, 9.897], [2.516, 4.987, 0.311], [7.861, 7.634, 9.727], [2.167, 0.224, 1.836], [1.192, 10.176, 6.294], [6.726, 9.989, 2.167], [10.112, 4.849, 10.334], [7.252, 8.803, 7.237], [0.464, 2.041, 6.782], [4.568, 8.417, 7.966], [9.315, 9.097, 5.001], [4.502, 6.78, 9.767], [7.229, 6.386, 4.232], [4.709, 9.736, 0.055], [0.031, 2.117, 0.606], [2.246, 9.164, 8.949], [1.289, 8.344, 3.575], [9.836, 6.533, 2.298], [6.639, 3.679, 3.654], [8.368, 0.852, 6.723], [2.917, 2.887, 7.693], [4.317, 6.753, 3.502], [3.694, 4.151, 5.36], [4.227, 9.328, 2.929], [7.191, 2.774, 7.504], [7.51, 2.092, 1.567], [6.374, 0.438, 8.459], [1.006, 6.953, 9.098], [8.496, 1.622, 9.457], [9.129, 0.04, 1.565], [4.66, 1.624, 2.078], [1.568, 7.392, 6.19], [3.616, 9.228, 5.457], [5.671, 1.221, 5.765], [1.801, 6.037, 2.589], [9.827, 8.51, 8.243], [1.189, 3.633, 4.52], [0.502, 8.452, 0.584], [8.583, 6.798, 7.045], [5.726, 7.327, 1.437], [2.897, 7.86, 0.959], [8.983, 3.581, 5.091], [7.578, 4.402, 9.578], [10.132, 6.15, 4.692], [5.117, 2.432, 10.012], [4.207, 4.275, 2.918], [1.875, 2.893, 2.328], [9.747, 3.663, 2.517], [3.876, 0.534, 7.974], [3.148, 1.591, 4.303], [0.362, 0.056, 9.326], [6.124, 8.968, 4.96], [4.932, 6.731, 5.924]], "Si": [[0.59, 6.768, 3.451], [7.872, 0.648, 2.383], [0.713, 8.741, 9.349], [8.253, 7.992, 8.226], [0.508, 2.83, 3.267], [3.006, 4.239, 6.811], [7.659, 1.365, 8.101]]}}, "structure_relaxed_by_dft": {"cubic_cell_side_angstrom": 10.371, "positions_angstrom": {"Al": [[1.918, 8.82, 5.391], [4.889, 0.772, 9.411], [0.135, 3.653, 6.081], [5.392, 9.045, 1.599], [2.961, 3.256, 3.876], [4.591, 8.183, 4.403], [4.785, 6.671, 7.691], [1.743, 8.9, 1.826], [3.604, 0.58, 3.02], [1.701, 1.73, 1.009], [9.575, 0.674, 0.069], [3.739, 8.388, 9.581]], "Hf": [[0.3, 6.418, 7.181], [8.796, 3.492, 0.499], [6.526, 6.139, 10.301], [8.5, 5.0, 3.472], [9.858, 0.556, 5.405], [0.822, 6.158, 0.616], [1.871, 0.956, 7.924], [5.715, 3.137, 1.758], [7.638, 4.728, 7.546], [3.609, 3.706, 9.539], [3.85, 6.112, 1.567], [7.066, 2.442, 5.306], [5.257, 9.887, 6.688], [5.305, 5.254, 4.53], [7.739, 7.957, 5.322]], "O": [[7.577, 4.887, 1.576], [6.37, 6.137, 8.214], [3.86, 5.091, 7.867], [9.634, 4.592, 7.37], [5.056, 4.684, 0.534], [8.008, 1.063, 3.985], [1.501, 4.792, 6.698], [6.402, 4.404, 5.99], [0.202, 1.334, 3.725], [2.488, 1.971, 9.857], [2.501, 4.97, 0.3], [7.854, 7.607, 9.696], [2.161, 0.224, 1.834], [1.179, 10.119, 6.283], [6.697, 9.943, 2.184], [10.08, 4.82, 10.271], [7.206, 8.778, 7.195], [0.459, 2.032, 6.755], [4.544, 8.395, 7.944], [9.293, 9.043, 4.985], [4.49, 6.757, 9.736], [7.184, 6.36, 4.192], [4.687, 9.696, 0.066], [0.039, 2.097, 0.621], [2.237, 9.138, 8.908], [1.284, 8.312, 3.565], [9.785, 6.5, 2.305], [6.619, 3.673, 3.639], [8.348, 0.833, 6.715], [2.907, 2.878, 7.662], [4.288, 6.725, 3.484], [3.681, 4.144, 5.331], [4.197, 9.278, 2.927], [7.171, 2.766, 7.47], [7.49, 2.072, 1.579], [6.353, 0.428, 8.443], [1.007, 6.926, 9.048], [8.464, 1.623, 9.441], [9.109, 0.014, 1.583], [4.633, 1.606, 2.074], [1.615, 7.345, 6.154], [3.604, 9.209, 5.443], [5.635, 1.234, 5.749], [1.791, 6.005, 2.584], [9.79, 8.455, 8.177], [1.178, 3.635, 4.5], [0.484, 8.418, 0.58], [8.528, 6.768, 6.995], [5.712, 7.297, 1.442], [2.873, 7.83, 0.943], [8.942, 3.573, 5.085], [7.539, 4.378, 9.53], [10.091, 6.121, 4.71], [5.113, 2.422, 9.979], [4.198, 4.251, 2.893], [1.882, 2.898, 2.315], [9.706, 3.653, 2.498], [3.867, 0.546, 7.94], [3.129, 1.587, 4.308], [0.338, 0.046, 9.276], [6.107, 8.959, 4.917], [4.938, 6.75, 5.881]], "Si": [[0.587, 6.736, 3.456], [7.851, 0.634, 2.395], [0.705, 8.698, 9.299], [8.203, 7.96, 8.181], [0.508, 2.822, 3.247], [2.999, 4.229, 6.782], [7.63, 1.359, 8.081]]}}, "run_times": ["melt and quench on the learned potential PET-MAD-S 1.6 (with VASP's single points, to correct its pressure), 6 runs (96 to 99 atoms): 6,956 to 7,451 s each on 4 vCPUs (AMD EPYC).", "r²SCAN+rVV10 relaxation in VASP, 6 runs (96 to 99 atoms): 403 to 1,007 s each on 16 vCPUs (AMD EPYC).", "r²SCAN response to a field in VASP, 4 runs (96 to 99 atoms): 1,244 to 1,739 s each on 16 vCPUs (AMD EPYC).", "r²SCAN+rVV10 force constants in VASP, 4 runs (96 to 99 atoms): 448 to 1,195 s each on 16 vCPUs (AMD EPYC).", "r²SCAN+rVV10 elastic constants in VASP, 6 runs (96 to 99 atoms): 607 to 1,460 s each on 16 vCPUs (AMD EPYC, Intel Xeon).", "HSE06 levels in VASP, 4 runs (96 to 99 atoms): 187 to 217 s each on 16 vCPUs (AMD EPYC).", "r²SCAN optical spectrum in VASP, 4 runs (96 to 99 atoms): 655 to 872 s each on 16 vCPUs (AMD EPYC)."]}